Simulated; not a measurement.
{"formula": "BeI2", "space_group": "Ibam", "property": "point defect", "of": {"defect": "Fe on Be's site"}, "method": {"name": "DD-RSH-CAM supercell at one k-point, with the atoms held where r²SCAN+rVV10 left them after a search in PBEsol, and corrected for its size", "program": "VASP 6.6.1, with our DFT code for the band gap and the permittivities, and pydefect 0.10.1 for the correction", "known_error": "Only four levels of V to Ni in semiconductors were checked, which were 0.5 eV from measured ones on average and up to 1.2."}, "notes": ["Charges from +4 to −2 were calculated, in a supercell of 48 atoms whose images lie 12.0 Å apart. There, at one mean-value k-point, away from Γ, VASP relaxed 37 defect structures with PBEsol, and then, with r²SCAN+rVV10, the best at each charge that the defect held. A relaxation stops, often at its first step in the second functional, once it is predicted to gain under 4 meV more in the first or 8 meV in the second, and that gain is counted. One that runs out of steps may have up to 50 meV left. The size correction (after Kumagai and Oba) uses a static permittivity of 4.0 to 6.1 by axis.", "Where Fe has a partly filled d or f shell, its levels are less sure, since its structures and spins come from semilocal functionals, and a hybrid too can misplace such a shell.", "An electron that might trap itself beside it wasn't sought. Only the nearest neighbours are listed, so longer bonds may be left out.", "The remaining notes are on the crystal's structure and ground state.", "A real form can lie above another if it is made at high pressure or temperature. DFT can also misrank two forms, as r²SCAN puts rutile above anatase, and hcp Co above bcc.", "The gap of a halide in r²SCAN+rVV10 is typically 25 to 35% too narrow, by our tests.", "With spin–orbit coupling a gap in r²SCAN+rVV10 is usually too narrow, so it needn't be nearer the real one than the gap without."], "caution": "Some of these results are doubtful; see the notes after them.", "structure": {"cell": {"a": 5.985, "b": 11.329, "c": 6.01}, "sites": [["Be", "4a", 0, 0, 0.25], ["I", "8j", 0.224, 0.1186, 0]], "relaxed_in": "r²SCAN+rVV10", "starting_structure": "a measured one from the Crystallography Open Database"}, "values": {"host_band_gap_eV": 5.88, "stable_charges": [1, 0, -1], "transition_levels": [{"charges": "+1/0", "above_valence_band_eV": 0.61, "below_conduction_band_eV": 5.28}, {"charges": "0/-1", "above_valence_band_eV": 5.29, "below_conduction_band_eV": 0.59}]}, "ground_state": {"method": "r²SCAN+rVV10", "program": "our DFT code", "energy_above_hull_meV_per_atom": 13, "magnetic_order": "none"}, "notes_on_the_results": {"notes": ["VASP then ran DD-RSH-CAM on four of the defect's structures and on the perfect cell, with the atoms held. Those are the states that were stable in r²SCAN or might become so, with any other spin that lay lowest in PBEsol but that neither of the two could hold, and the hybrid hasn't tested any other charge. The valence-band top is the perfect cell's highest level, moved by r²SCAN's step from its k-point to the true top, and the gap of 5.9 eV is DD-RSH-CAM's by our DFT code. These values leave out spin–orbit coupling, which narrows the ground state's gap by 0.34 eV. DD-RSH-CAM's share of exact exchange falls from 100% at short range to 27% at long range, which is the inverse of the crystal's electronic permittivity, and is half way between at 0.4 Å.", "As the Fermi level rises through the gap, the defect's charge goes from +1 to 0, then −1. (+1/0) lies 0.61 eV above the valence-band top and 5.28 eV below the conduction-band bottom. (0/−1) lies 5.29 eV above the valence-band top and 0.59 eV below the conduction-band bottom.", "Counting from the valence-band top, the study from r²SCAN+rVV10's energies, in HSE06's gap of 4.8 eV, has (+1/0) at 0.88 eV; (0/−1) at 3.31 eV. That puts (+1/0) 3.90 eV and (0/−1) 1.47 eV below HSE06's conduction-band bottom.", "At a charge of 0, with four unpaired electrons and 98% of the atoms' spin on one Fe, it has 4 I at 2.63 Å and 2 Be at 3.01 Å, where Be had 4 I at 2.42 Å and 2 Be at 3.01 Å. At a charge of −1, with three unpaired electrons and 95% of the atoms' spin on one Fe, it has 1 Be at 2.33 Å and 4 I at 2.57 to 2.81 Å, where Be had 4 I at 2.42 Å, and lies 0.4 Å off the site. At a charge of +1, with five unpaired electrons and 90% of the atoms' spin on one Fe, it has 4 I at 2.55 Å and 2 Be at 3.08 Å, where Be had 4 I at 2.42 Å and 2 Be at 3.01 Å.", "At a charge of −1, DD-RSH-CAM leaves a force of 0.7 eV/Å, net of any in the perfect cell, on an atom, so that state might gain up to some tenths of an eV by relaxing.", "The remaining notes are on the crystal's structure and ground state.", "The crystal lies 13 meV per atom above another structure of this formula, a measured one (COD 1526855) in space group I4_1/acd."]}, "run_times": {"this_property": ["Our DFT code, r²SCAN DFPT permittivity and Born charges with their ground state (6 atoms, 48 k-points, further k-points of its own for the field's response): 19 s on 4 vCPUs (AMD EPYC).", "Our DFT code, RPA@r²SCAN dielectric matrix at one q-point with its ground state (6 atoms, 4 k-points, 850 empty bands, 150 eV screening cutoff): 13 s on 16 vCPUs (Intel Xeon).", "Our DFT code, DD-RSH-CAM single point (6 atoms, 32 k-points): 23 s on 16 vCPUs (Intel Xeon).", "Our DFT code, DD-RSH-CAM's screened stand-in single point with band energies (6 atoms, 32 k-points, bands at 4 k-points): 53 s on 16 vCPUs (Intel Xeon).", "Our DFT code, r²SCAN single point, 2 runs (6 atoms): 6 s (48 k-points) and 10 s (200 k-points) on 4 vCPUs (AMD EPYC).", "Our DFT code, r²SCAN single point with band energies, 3 runs (6 atoms, 48 k-points): from 6 s (bands at 11 k-points) to 11 s (bands at 77 k-points) on 4 vCPUs (AMD EPYC), summing to 24 s.", "Our DFT code, HSE06 single point with band energies (6 atoms, 32 k-points, bands at 4 k-points): 47 s on 16 vCPUs (Intel Xeon).", "Our DFT code, r²SCAN single point with band energies (6 atoms, 5×5×5 k-mesh, bands at 4 k-points): 6 s on 4 vCPUs (Intel Xeon).", "Our DFT code, r²SCAN DFPT Γ-point phonons, permittivity and Born charges with their ground state (6 atoms, 48 k-points, further k-points of its own for the field's response): 17 s on 16 vCPUs (Intel Xeon).", "pydefect, finite-size charge corrections, 40 runs: 1 to 4 s each on 4 vCPUs, summing to 97 s.", "Its runs, timed or not, include those on the perfect crystal, and the semilocal search for the defect's structures."]}}